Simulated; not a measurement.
{"formula": "La2TiS5", "space_group": "Pnma", "property": "orbital make-up of the electronic states", "method": {"name": "r²SCAN, with Löwdin's projections of the states", "program": "our DFT code", "known_error": "In our tests on 61 crystals, our DFT code and VASP agreed within 0.05 eV on a centre and 1 point on a share nine times in ten, but another choice of orbitals often changes a share by 10 to 60% of itself, and typically moves a centre by 0.1 eV, or by 0.3 for an early metal's d and 0.7 for a metal's p."}, "notes": ["Our DFT code projects the states on free atoms' orbitals, made orthogonal by Löwdin's method, and our own script averages over energy, so counts and shares are approximate.", "A shell's centre is the mean energy of the middle 80% of its filled states, over all its element's atoms, and its marks are the means around their 10% and 90% points. Its count includes its share of the bonds, so a formally empty shell has one too.", "The shares of the highest filled and the lowest empty state are means over any states that are degenerate with them. Those within 0.3 eV can differ, since a flatter band nearby can outweigh that state.", "The rest of the states lies in shells that aren't named, such as most elements' outer s, or in no orbital, as between the atoms. Most metals' empty p shells aren't projected on, so their neighbours' counts and shares take in part of that weight.", "The d shell of La is wide enough to take in part of the neighbours' states, so its weight in the filled states can be too high.", "The f shell of La is empty in the free atom, so its count is mixed in from other states, and its weight in the filled states depends much on the projection.", "r²SCAN puts the empty f levels of La too low, so their share of the lowest empty states can be too high."], "structure": {"cell": {"a": 11.31, "b": 8.161, "c": 7.338}, "sites": [["La", "8d", 0.1696, 0.0017, 0.0733], ["Ti", "4c", 0.0096, 0.25, 0.5744], ["S", "4c", 0.0077, 0.25, 0.933], ["S", "4c", 0.1907, 0.25, 0.3771], ["S", "4c", 0.2988, 0.25, 0.859], ["S", "8d", 0.0633, 0.5304, 0.6775]], "relaxed_in": "r²SCAN", "starting_structure": "a calculated one from the Alexandria database"}, "values": {"filled_shells": {"La 5d": {"electrons_per_atom": 1.8, "centre_eV": null, "lower_mark_eV": null, "upper_mark_eV": -1.6}, "La 4f": {"electrons_per_atom": 0.2, "centre_eV": -2.05, "lower_mark_eV": -3.9, "upper_mark_eV": -0.7}, "Ti 3d": {"electrons_per_atom": 2.5, "centre_eV": -2.69, "lower_mark_eV": null, "upper_mark_eV": -1.0}, "S 3p": {"electrons_per_atom": 4.6, "centre_eV": -2.76, "lower_mark_eV": -4.5, "upper_mark_eV": -1.0}}, "shares_within_0.3_eV_of_the_valence_band_top_percent": {"S 3p": 88, "Ti 3d": 4, "La 5d": 3, "La 4f": 2, "the rest": 4}, "shares_within_0.3_eV_of_the_conduction_band_bottom_percent": {"Ti 3d": 75, "S 3p": 11, "La 5d": 6, "La 4f": 4, "the rest": 4}, "shares_of_the_highest_filled_state_percent": {"S 3p": 92, "La 5d": 3, "La 4f": 1, "Ti 3d": 1, "the rest": 3}, "shares_of_the_lowest_empty_state_percent": {"Ti 3d": 77, "La 5d": 10, "S 3p": 8, "La 4f": 3, "the rest": 2}}, "ground_state": {"method": "r²SCAN", "program": "our DFT code", "energy_above_hull_meV_per_atom": 17, "magnetic_order": "none"}, "notes_on_the_results": {"notes": ["Part of La 5d lies far down, among the s bands, which pull its lower mark down to −12.4 eV, and can pull its centre too, which comes out at −4.25 eV, so neither is given as a value.", "Part of Ti 3d lies far down, among the s bands, which pull its lower mark down to −7.0 eV, so that isn't given as a value.", "Energies are from the valence-band top, and states are counted down to −12 eV, or −17 for La 5d, Ti 3d and S 3p. A shell may have gaps between its marks, so its centre is a mean and needn't be a level. Weight in a distant band can pull a mark far out, and the centre too.", "The remaining notes are on the crystal's structure and ground state.", "At its size, the gap in r²SCAN is typically 20 to 40% too narrow, by our tests, and can be under half the real one."]}, "run_times": {"this_property": ["Our DFT code, r²SCAN single point with density of states (32 atoms, 36 k-points, 280-point k-mesh for the density of states): 67 s on 16 vCPUs (AMD EPYC)."]}}